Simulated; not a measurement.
{"formula": "ZnIn2TeSe3", "space_group": "P1", "property": "surface energy and band edges", "of": {"face": "(0 1 -1)", "terminations": ["Te, with In at 0.98 Å beneath it as cut", "Zn, with Se at 0.63 Å beneath it as cut"]}, "method": {"name": "r²SCAN+rVV10 on a slab", "program": "dft"}, "notes": ["The cut breaks 2.6 In–Se (2.61 Å), 2.6 Zn–Se (2.47 Å) and 2.6 Zn–Te (2.64 Å) bonds per nm², for the two new faces together.", "The slab's two sides differ, so its energy and stress are their means, and any pair of numbers is in the order of the terminations.", "The slab is bare and stoichiometric. A learned potential (PET-OMat) chose its cut.", "The values leave out spin–orbit coupling.", "The remaining notes are on the crystal's structure and ground state.", "The gap in r²SCAN+rVV10 is typically 20 to 30% too narrow, by our tests."], "caution": "Some of these results are doubtful; see the notes after them.", "values": {"mean_surface_energy_J_per_m2": null, "ionisation_energy_eV": null, "electron_affinity_eV": null}, "structure": {"cell": {"a": 5.817, "b": 5.836, "c": 7.105, "alpha": 113.3, "beta": 113.18, "gamma": 90.82}, "sites": [["Zn", "1a", 0, 0, 0], ["In", "1a", 0.2588, 0.7745, 0.5139], ["In", "1a", 0.4881, 0.5154, 0.0026], ["Te", "1a", 0.8619, 0.3536, 0.2822], ["Se", "1a", 0.0892, 0.1414, 0.7466], ["Se", "1a", 0.385, 0.9214, 0.26], ["Se", "1a", 0.6464, 0.6243, 0.7455]], "relaxed_in": "r²SCAN+rVV10", "starting_structure": "a calculated one from the Open Quantum Materials Database", "slab": {"atoms": 28, "thickness_A": 20.8, "surface_cell": {"a": 5.82, "b": 7.19, "gamma": 66.4}}}, "ground_state": {"method": "r²SCAN+rVV10", "program": "dft", "energy_above_hull_meV_per_atom": 9, "magnetic_order": "none"}, "notes_on_the_results": {"notes": ["As cut, the slab has an electric field inside, from a polar cut or from charge that passes between its sides, and it wasn't relaxed. Another termination of this face needn't have one. Such a field tilts a slab's levels, and makes its energy depend on its thickness. So its figures are unreliable, and none is given as a value."], "on_the_method": {"known_error": "None applies, since it gives no value."}}, "run_times": {"this_property": ["The learned potential PET-OMat, first guess at the structure, which DFT may not use (7 atoms): 10 s on 4 vCPUs (AMD EPYC).", "The learned potential PET-OMat, screening and relaxations of candidate slabs, 6 runs (at most 128 atoms): from 55 s (1 face) to 4.2 min (14 faces) on 16 vCPUs (AMD EPYC), summing to 10 min.", "r²SCAN+rVV10 single point, 34 runs: from 9 s (14 atoms, 40 k-points) to 4.7 min (56 atoms, 50 k-points, cell with vacuum) on 16 vCPUs (AMD EPYC), summing to 41 min.", "r²SCAN+rVV10 single point, 6 runs (7 atoms): from 10 s to 13 s (both of those: 60 k-points) on 4 vCPUs (AMD EPYC), summing to 69 s.", "r²SCAN+rVV10 relaxation in a fixed cell, 2 runs (6 k-points, cell with vacuum): 78 s (42 atoms, 7 steps) and 3.6 min (56 atoms, 17 steps) on 16 vCPUs (AMD EPYC).", "r²SCAN+rVV10 single point with band energies (56 atoms, 15 k-points, bands at 22 k-points, cell with vacuum): 3.2 min on 16 vCPUs (AMD EPYC).", "r²SCAN+rVV10 single point with band energies, 2 runs (7 atoms, bands at 1 k-point): 8 s (45 k-points) and 16 s (100 k-points) on 4 vCPUs (AMD EPYC).", "HSE06 single point with band energies (7 atoms, 100 k-points, bands at 2 k-points): 40 s on 16 vCPUs (AMD EPYC).", "HSE06 single point (42 atoms, 6 k-points, cell with vacuum): 3.3 min on 16 vCPUs (AMD EPYC).", "Together these used 17 vCPU-hours.", "These runs were for 11 cuts of its faces together."]}}